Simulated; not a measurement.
{"formula": "SrC2", "space_group": "I4/mmm", "property": "cell", "units": {"volume": "Å³ per atom", "a": "Å", "c": "Å"}, "notes": ["A calculated cell leaves out zero-point and thermal expansion, unless its method names them.", "The starting structure is a calculated one from the Materials Project, with 3 atoms in the primitive cell.", "A method without structure_from relaxed the crystal itself. Its time sums all of its runs on this crystal, with any search of magnetic orders. A method with structure_from starts from that ground state, whose runs its time leaves out, and so does one with relaxed_again_from, which then relaxes the crystal by its own method. Runs on elements and free atoms, which many crystals share, are mostly left out too. Machines differ, so like runs' times can differ severalfold. K-points are counted before symmetry."], "calculated": {"learned potentials": [{"method": "MACE-MPA-0 (a learned potential that was trained on PBE), at its own relaxed structure and not DFT's", "program": "UPET 0.3.1; MACE 0.3.16; ASE 3.30", "calculation": "a look by learned potentials", "values": {"volume": 18.92}, "vCPU_hours": 0.44, "longest_run": "The learned potentials MACE-MPA-0, PET-MAD, PET-OMat and PET-OMATPES, relaxation in each (19 atoms): 48 s on 4 vCPUs (AMD EPYC)", "time_is_shared_with": ["PET-MAD", "PET-OMATPES", "PET-OMat"]}, {"method": "PET-MAD (a learned potential that was trained on r²SCAN), at its own relaxed structure and not DFT's", "program": "UPET 0.3.1; MACE 0.3.16; ASE 3.30", "calculation": "a look by learned potentials", "values": {"volume": 19.11}, "vCPU_hours": 0.44, "longest_run": "The learned potentials MACE-MPA-0, PET-MAD, PET-OMat and PET-OMATPES, relaxation in each (19 atoms): 48 s on 4 vCPUs (AMD EPYC)", "time_is_shared_with": ["PET-OMATPES", "PET-OMat", "MACE-MPA-0"]}, {"method": "PET-OMat (a learned potential that was trained on PBE), at its own relaxed structure and not DFT's", "program": "UPET 0.3.1; MACE 0.3.16; ASE 3.30", "calculation": "a look by learned potentials", "values": {"volume": 19.24}, "vCPU_hours": 0.44, "longest_run": "The learned potentials MACE-MPA-0, PET-MAD, PET-OMat and PET-OMATPES, relaxation in each (19 atoms): 48 s on 4 vCPUs (AMD EPYC)", "time_is_shared_with": ["PET-MAD", "PET-OMATPES", "MACE-MPA-0"]}, {"method": "PET-OMATPES (a learned potential that was trained on r²SCAN), at its own relaxed structure and not DFT's", "program": "UPET 0.3.1; MACE 0.3.16; ASE 3.30", "calculation": "a look by learned potentials", "values": {"volume": 19.01}, "vCPU_hours": 0.44, "longest_run": "The learned potentials MACE-MPA-0, PET-MAD, PET-OMat and PET-OMATPES, relaxation in each (19 atoms): 48 s on 4 vCPUs (AMD EPYC)", "time_is_shared_with": ["PET-MAD", "PET-OMat", "MACE-MPA-0"]}], "the local density approximation": [{"method": "LDA", "program": "our DFT code", "values": {"volume": 17.75, "a": 3.992, "c": 6.684}, "vCPU_hours": 0.016, "longest_run": "Our DFT code, LDA single point (3 atoms, 200 k-points, spin-polarised): 3 s on 4 vCPUs (Intel Xeon)"}], "GGAs": [{"method": "AM05", "program": "VASP 6.6.1", "values": {"volume": 18.76, "a": 4.078, "c": 6.768}}, {"method": "BLYP", "program": "our DFT code", "values": {"volume": 20.07, "a": 4.194, "c": 6.846}, "vCPU_hours": 0.016, "longest_run": "Our DFT code, BLYP single point (3 atoms, 144 k-points, spin-polarised): 4 s on 4 vCPUs (Intel Xeon)"}, {"method": "PBE", "program": "VASP 6.6.1", "values": {"volume": 19.3, "a": 4.124, "c": 6.807}}, {"method": "PBE", "program": "our DFT code", "values": {"volume": 19.29, "a": 4.123, "c": 6.806}, "vCPU_hours": 0.013, "longest_run": "Our DFT code, PBE relaxation (3 atoms, 144 k-points, 5 steps): 3 s on 4 vCPUs (Intel Xeon)"}, {"method": "PBEsol", "program": "our DFT code", "values": {"volume": 18.44, "a": 4.05, "c": 6.744}, "vCPU_hours": 0.011, "longest_run": "Our DFT code, PBEsol relaxation (3 atoms, 144 k-points, 6 steps): 3 s on 4 vCPUs (Intel Xeon)"}, {"method": "PBEsol", "program": "VASP 6.6.1", "values": {"volume": 18.47, "a": 4.052, "c": 6.747}}, {"method": "revPBE", "program": "our DFT code", "values": {"volume": 19.93, "a": 4.178, "c": 6.851}, "vCPU_hours": 0.02, "longest_run": "Our DFT code, revPBE relaxation (3 atoms, 144 k-points, 5 steps): 8 s on 4 vCPUs (Intel Xeon)"}, {"method": "RPBE", "program": "our DFT code", "values": {"volume": 20.15, "a": 4.196, "c": 6.866}, "vCPU_hours": 0.021, "longest_run": "Our DFT code, RPBE relaxation (3 atoms, 144 k-points, 5 steps): 6 s on 4 vCPUs (Intel Xeon)"}], "GGAs with dispersion forces": [{"method": "BEEF-vdW", "program": "VASP 6.6.1", "values": {"volume": 19.64, "a": 4.151, "c": 6.837}}, {"method": "optB86b-vdW", "program": "VASP 6.6.1", "values": {"volume": 18.72, "a": 4.069, "c": 6.782}}, {"method": "optB88-vdW", "program": "VASP 6.6.1", "values": {"volume": 18.87, "a": 4.084, "c": 6.788}}, {"method": "PBE+D3", "program": "our DFT code", "values": {"volume": 18.74, "a": 4.077, "c": 6.766}, "vCPU_hours": 0.02, "longest_run": "Our DFT code, PBE+D3 relaxation (3 atoms, 144 k-points, 6 steps): 9 s on 4 vCPUs (Intel Xeon)"}, {"method": "rev-vdW-DF2", "program": "VASP 6.6.1", "values": {"volume": 18.75, "a": 4.074, "c": 6.779}}, {"method": "revPBE+D3", "program": "our DFT code", "values": {"volume": 18.9, "a": 4.09, "c": 6.777}, "vCPU_hours": 0.022, "longest_run": "Our DFT code, revPBE+D3 relaxation (3 atoms, 144 k-points, 6 steps): 7 s on 4 vCPUs (Intel Xeon)"}, {"method": "rVV10", "program": "VASP 6.6.1", "values": {"volume": 19.11, "a": 4.105, "c": 6.804}}, {"method": "vdW-DF-cx", "program": "VASP 6.6.1", "values": {"volume": 18.59, "a": 4.059, "c": 6.773}}, {"method": "vdW-DF2", "program": "VASP 6.6.1", "values": {"volume": 19.96, "a": 4.178, "c": 6.862}}, {"method": "vdW-DF3-opt2", "program": "VASP 6.6.1", "values": {"volume": 18.6, "a": 4.06, "c": 6.768}}], "meta-GGAs": [{"method": "LAK", "program": "VASP 6.6.1", "values": {"volume": 19.38, "a": 4.123, "c": 6.839}}, {"method": "MS2", "program": "VASP 6.6.1", "values": {"volume": 18.88, "a": 4.085, "c": 6.789}}, {"method": "OFR2", "program": "VASP 6.6.1", "values": {"volume": 18.54, "a": 4.058, "c": 6.756}}, {"method": "revTPSS", "program": "VASP 6.6.1", "values": {"volume": 19.05, "a": 4.097, "c": 6.811}}, {"method": "r²SCAN", "program": "our DFT code", "values": {"volume": 19.08, "a": 4.101, "c": 6.805}, "vCPU_hours": 0.021, "longest_run": "Our DFT code, r²SCAN single point (3 atoms, 144 k-points, spin-polarised): 4 s on 4 vCPUs (Intel Xeon)"}, {"method": "r²SCAN", "program": "VASP 6.6.1", "values": {"volume": 19.07, "a": 4.1, "c": 6.805}}, {"method": "r²SCAN", "program": "ABINIT 10.8.3", "values": {"volume": 19.09, "a": 4.102, "c": 6.805}}, {"method": "r²SCAN+D3", "program": "our DFT code", "values": {"volume": 18.82, "a": 4.079, "c": 6.786}, "vCPU_hours": 0.027, "longest_run": "Our DFT code, r²SCAN+D3 single point (3 atoms, 144 k-points, spin-polarised): 5 s on 4 vCPUs (Intel Xeon)"}, {"method": "r²SCAN+D4", "program": "our DFT code", "values": {"volume": 18.91, "a": 4.088, "c": 6.792}, "vCPU_hours": 0.019, "longest_run": "Our DFT code, r²SCAN+D4 single point (3 atoms, 144 k-points, spin-polarised): 5 s on 4 vCPUs (Intel Xeon)"}, {"method": "r²SCAN+rVV10", "program": "our DFT code", "values": {"volume": 18.8, "a": 4.077, "c": 6.788}, "vCPU_hours": 0.052, "longest_run": "Our DFT code, r²SCAN+rVV10 single point (3 atoms, 144 k-points, spin-polarised): 17 s on 4 vCPUs (Intel Xeon)"}, {"method": "r²SCAN-L", "program": "VASP 6.6.1", "values": {"volume": 18.79, "a": 4.079, "c": 6.776}}, {"method": "SCAN", "program": "VASP 6.6.1", "values": {"volume": 18.72, "a": 4.069, "c": 6.784}}], "hybrid functionals": [{"method": "B3LYP", "program": "our DFT code", "values": {"volume": 19.7, "a": 4.164, "c": 6.818}, "vCPU_hours": 0.19, "longest_run": "Our DFT code, B3LYP relaxation (3 atoms, 5×5×5 k-mesh, 6 steps): 29 s on 16 vCPUs (Intel Xeon)"}, {"method": "HSE06", "program": "our DFT code", "values": {"volume": 19.1, "a": 4.108, "c": 6.788}, "vCPU_hours": 0.17, "longest_run": "Our DFT code, HSE06 relaxation (3 atoms, 5×5×5 k-mesh, 4 steps): 27 s on 16 vCPUs (AMD EPYC)"}, {"method": "HSE06", "program": "VASP 6.6.1", "values": {"volume": 19.11, "a": 4.11, "c": 6.788}}, {"method": "HSE06+D3", "program": "our DFT code", "values": {"volume": 18.38, "a": 4.047, "c": 6.735}, "vCPU_hours": 0.17, "longest_run": "Our DFT code, r²SCAN+rVV10 single point (3 atoms, 144 k-points, spin-polarised): 17 s on 4 vCPUs (Intel Xeon)"}, {"method": "HSEsol", "program": "our DFT code", "values": {"volume": 18.49, "a": 4.056, "c": 6.741}, "vCPU_hours": 0.17, "longest_run": "Our DFT code, HSEsol relaxation (3 atoms, 5×5×5 k-mesh, 5 steps): 25 s on 16 vCPUs (Intel Xeon)"}, {"method": "PBE0", "program": "our DFT code", "values": {"volume": 19.08, "a": 4.107, "c": 6.788}, "vCPU_hours": 0.14, "longest_run": "Our DFT code, PBE0 relaxation (3 atoms, 5×5×5 k-mesh, 4 steps): 14 s on 16 vCPUs (Intel Xeon)"}, {"method": "r²SCAN0", "program": "our DFT code", "values": {"volume": 18.99, "a": 4.096, "c": 6.792}, "vCPU_hours": 0.17, "longest_run": "Our DFT code, r²SCAN0 relaxation (3 atoms, 5×5×5 k-mesh, 5 steps): 24 s on 16 vCPUs (Intel Xeon)"}, {"method": "r²SCANh", "program": "our DFT code", "values": {"volume": 19.04, "a": 4.099, "c": 6.8}, "vCPU_hours": 0.19, "longest_run": "Our DFT code, r²SCANh relaxation (3 atoms, 5×5×5 k-mesh, 5 steps): 23 s on 16 vCPUs (Intel Xeon)"}]}}